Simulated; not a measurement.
{"formula": "PuSb2", "space_group": "Cmce", "property": "altermagnetism and spin splitting", "method": {"name": "r²SCAN+rVV10", "program": "dft", "known_error": "Its classing of a given order agreed with a second analysis for all 137 antiferromagnets in our tests, so it is as sure as the calculated order and structure."}, "notes": ["These values belong to the calculated collinear order, which may well not be the real one, and another order would have others.", "The values leave out spin–orbit coupling.", "The remaining notes are on the crystal's structure and ground state.", "A partly filled 5f shell has several states in r²SCAN, and a calculation can end in one that is up to 0.1 eV per atom above the lowest, with another gap and another ranking of the magnetic orders. In our tests, r²SCAN's volumes for metals with moments on plutonium ran from 6% too small to 10% too large.", "The moments on plutonium are the spins alone, without the orbital moment, which opposes the spin and is usually as large or larger. The real moments on plutonium, and their order, may be quite different, and in many such metals they vanish. With five 5f electrons plutonium's real moment is about 1 μB at most, and with six it is zero, so a larger spin here doesn't mean a larger real moment.", "DFT can miss strong correlation in the 5f bands of plutonium, so the real states at the Fermi level may be quite different.", "r²SCAN+rVV10 can give a metal moments that are too large, or that the real one lacks, and can choose the wrong order."], "values": {"is_altermagnet": false, "largest_spin_moment_within_a_sphere_μB": 4.95, "best_other_order_less_best_altermagnet_meV_per_magnetic_atom": -25}, "structure": {"cell": {"a": 6.202, "b": 6.107, "c": 17.607}, "sites": [["Pu", "8f", 0, 0.1389, 0.1087], ["Sb", "8e", 0.25, 0.3796, 0.25], ["Sb", "8f", 0, 0.1424, 0.4351]], "relaxed_in": "r²SCAN+rVV10", "starting_structure": "a calculated one from the Materials Project"}, "ground_state": {"method": "r²SCAN+rVV10", "program": "dft", "energy_above_hull_meV_per_atom": 0, "magnetic_order": "antiferromagnetic"}, "notes_on_the_results": {"notes": ["In the calculated order, spins are parallel out to 4.19 Å, and opposed in all of the Pu–Pu pairs at 4.35 Å and in all at 5.11 Å. The real crystal's pattern can be another.", "It isn't an altermagnet, since a translation takes one spin's atoms to the other's, which makes the two spins' bands the same at every k-point. Of the orders that were searched, the best altermagnet lies 25 meV per Pu higher. That compares the best order of each sort on the structure and k-points of the search's rougher runs, and so leaves out what each gains by relaxing."]}}